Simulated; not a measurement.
{"fragment": "dmap", "formula": "C5H12NO", "covered_by": "Si*, 16 in the cell, or 15.3 a nm²", "abbreviations": {"dmap": "1-dimethylamino-2-propoxide, C5H12NO"}, "face": "δ-Ni₂Si(100)", "about": "Part of a network of reactions for the thermal atomic layer deposition of Ni2Si on itself. The slab was cut from the crystal at rev-vdW-DF2's lattice (a = 5.016, b = 3.715, c = 7.040 Å), and is 6.9 Å thick, with its lowest 44% of atoms held and Ni outermost. In rev-vdW-DF2 it had the lowest surface energy, by only 1 to 3%, of 57 endings of 9 low-index faces that aren't polar, each in its smallest cell, at chemical potentials midway between those of the film's equilibria with its two neighbouring solids. In rev-vdW-DF2's tests of this slab with Cl, CO and an adatom, a finer k-mesh than the energies' moved an energy of adsorption by up to 0.007 eV (0.5%), a wider cell (where the site was the same) by 0.009 eV (0.7%), and more held layers by 0.07 eV (5.0%), where the percentages are of those energies' mean size. The film is taken to be this form of the crystal, though it may grow in another, or be amorphous.", "method": "Plane-wave PAW DFT in our DFT code. rev-vdW-DF2 made the structures and vibrations, from starts that learned potentials proposed, and r²SCAN+rVV10, optB88-vdW and RPBE are single points on those structures. optB88-vdW is close kin to rev-vdW-DF2, so their agreement shows little. RPBE has no dispersion, so it binds large fragments too weakly, to the slab and to each other. A star marks what is adsorbed. Energies are electronic, with no zero-point energy unless they say so. PET-MAD ran with D3 dispersion. The slab is Ni48Si24, with its lowest 32 atoms held, in a cell of 1.05 nm² by 27.5 Å, with a dipole correction. Its k-mesh is 2×2 shifted for structures and 3×3 for energies, which are extrapolated from a Gaussian smearing of 0.2 eV. Each energy had a search for lower electronic states. rev-vdW-DF2's also tested for a magnet, and the other methods have spin only where it found one. In a bond or a structure the slab's atoms are marked (s) and the layer's (l), and z is from the slab's highest atom under the layer alone. Atoms count as bonded within 1.22 times the sum of their covalent radii plus 0.1 Å, and hollows of different stacking aren't told apart. Wavenumbers are with the slab held still, so by the reduced mass the stretch of a bond to one of its atoms is too low, by up to about half where that atom is much the lighter. The layer is held still too, so the stretch of a heavy atom's bond to one of its light atoms can be several times too low. The layer serves as the surface. Its atoms stay near their places in the lowest arrangement found in which all touch the slab, and none of the slab's moves by over about 1.8 Å. Each energy is taken against that layer alone. Whatever the equation names is added to the whole layer. Whether such a layer would form, or last at a process's temperature, isn't tested here.", "the_layer_alone_in_rev-vdW-DF2": {"copies_by_their_bonds": {"Si to 3 Ni and 2 Si": 5, "Si to 1 Ni": 4, "Si to 2 Ni": 3, "Si to 2 Ni and 1 Si": 2, "Si to 3 Ni and 3 Si": 1, "Si to 3 Ni": 1}, "contacts_of_bonding_length_between_copies": {"Si–Si": 23}}, "known_errors": ["Against 9 binding energies of H, O and small molecules on Ru, Rh and Ir, derived from measurements, the mean absolute error was 0.33 eV (29% of the mean size) in rev-vdW-DF2, 0.49 (43%) in r²SCAN+rVV10, 0.33 (29%) in optB88-vdW and 0.29 (25%) in RPBE. In rev-vdW-DF2, all of them were too strong. RPBE's error is mostly that of NH₃ and two alkanes, which it binds too weakly or not at all. In rev-vdW-DF2, 7 differences between them of over 0.2 eV (0.61 on average) were 25% off, and 100% had the right sign. So rev-vdW-DF2 missed our pass mark (0.2 eV and 25%, with differences under 50% off and 85% right in sign). Trends between faces are barely tested. No measured case had a halogen, a precursor or a large ligand, or was on Mo or a compound.", "That check is of clean faces. Among spectators only two values were checked, water's binding among O on Ru and CO's barrier to burning among O on Rh (with 0.44 of a layer, against the measured 0.5), and the mean absolute error was 0.18 eV (20% of the mean size) in rev-vdW-DF2, 0.33 (37%) in r²SCAN+rVV10, 0.18 (21%) in optB88-vdW and 0.27 (30%) in RPBE. These are too few for a pass.", "A lower arrangement may exist. A fragment that is no step's reactant has seldom had such a start.", "Of 161 random states and tops on covered faces, a search twice as long from another seed found one lower by over 0.1 eV for 29 (18%), by 1.12 eV at most, and only a higher one for 25. It found one for 1 of the 2 that had none.", "In 14 random cases with no spin in the narrower cells, VASP's r²SCAN+rVV10 gave the saddles' heights over their two ends within 0.008 eV of this program's on average (1.0% of their mean size), and 0.04 eV at worst."], "search": "The learned potential PET-MAD relaxed 112 starts, and then 96 changes to the lowest. Another learned potential relaxed the lowest again, with more starts. DFT relaxed 5 of the proposed structures.", "reaction": "5 CH4(g) + H2O(g) + NH3(g) → dmap* + 6.5 H2(g)", "its_energy_eV": {"covered": {"rev-vdW-DF2": 2.6, "r²SCAN+rVV10": 3.03, "optB88-vdW": 2.39, "RPBE": 5.16, "range": "2.77 eV, 84% of their mean size (0.64 eV without RPBE)", "signs": "agree"}, "clean": {"rev-vdW-DF2": 2.61, "r²SCAN+rVV10": 2.89, "optB88-vdW": 2.46, "RPBE": 5.24}}, "rise_from_the_clean_face_eV": {"rev-vdW-DF2": -0.01, "r²SCAN+rVV10": 0.14, "optB88-vdW": -0.07, "RPBE": -0.08, "range": "0.22 eV, of values near zero (0.21 eV without RPBE)", "signs": "differ"}, "in_rev-vdW-DF2": {"bonded": "O to 1 Si; N to 1 Si", "bonded_on_the_clean_face": "O to 1 Ni and 1 Si; N to 1 Ni", "bonds_to_the_slab_Å": {"O7–Si(l)": [1.7], "N11–Si(l)": [2.19]}, "own_bonds_Å": {"C1–C5": 1.52, "C5–O7": 1.43, "C5–C8": 1.53, "C8–N11": 1.5, "N11–C12": 1.48, "N11–C16": 1.48}, "bader_charge_e": -0.81, "bader_charges_e": {"C1": 0.03, "C5": 0.51, "O7": -1.34, "C8": 0.26, "N11": -1.04, "C12": 0.27, "C16": 0.28}, "work_function_eV": {"the_layer_alone": 4.84, "with_it": 3.7}, "structure_Å": "C1 0.00 0.00 5.11; H2 0.73 0.73 4.72; H3 -0.22 0.24 6.16; H4 0.46 -1.00 5.06; C5 -1.27 0.01 4.26; H6 -2.00 -0.70 4.70; O7 -0.91 -0.43 2.96; C8 -1.86 1.43 4.22; H9 -1.29 2.03 3.49; H10 -1.74 1.91 5.21; N11 -3.32 1.55 3.87; C12 -3.69 2.98 3.93; H13 -3.52 3.37 4.95; H14 -4.75 3.09 3.67; H15 -3.07 3.55 3.23; C16 -4.12 0.83 4.90; H17 -4.01 -0.25 4.79; H18 -5.18 1.08 4.77; H19 -3.79 1.15 5.90; Si(l) -2.09 -0.88 1.82; Si(l) -3.86 0.74 1.90"}, "run_times": ["a search for a fragment's layers with the learned potential PET-MAD (97 atoms): 3,870 s on 16 vCPUs (AMD EPYC).", "anneals by molecular dynamics, and relaxations with a learned potential, and not DFT (88 atoms): 92 s on one shared H100.", "relaxations with a learned potential, and not DFT, 2 runs (88 to 107 atoms): 1 to 28 s each on one shared H100.", "rev-vdW-DF2 relaxation of a slab in our DFT code, 10 runs (88 to 107 atoms): 44 to 709 s each on 16 vCPUs (AMD EPYC, Intel Xeon).", "rev-vdW-DF2 single point on a slab in our DFT code, with a search for lower electronic states, 4 runs (88 to 107 atoms): 26 to 437 s each on 16 vCPUs (AMD EPYC).", "a search for a fragment's poses with the learned potential PET-MAD (107 atoms): 986 s on 16 vCPUs (AMD EPYC).", "r²SCAN+rVV10 single point on a slab in our DFT code, with a search for lower electronic states, 2 runs (88 to 107 atoms): 171 to 251 s each on 16 vCPUs (AMD EPYC).", "optB88-vdW single point on a slab in our DFT code, with a search for lower electronic states, 2 runs (88 to 107 atoms): 69 to 98 s each on 16 vCPUs (AMD EPYC, Intel Xeon).", "RPBE single point on a slab in our DFT code, with a search for lower electronic states, 2 runs (88 to 107 atoms): 87 to 100 s each on 16 vCPUs (Intel Xeon).", "rev-vdW-DF2 force constants of an adsorbate by finite differences in our DFT code, 4 runs (107 atoms): 524 to 1,369 s each on 16 vCPUs (AMD EPYC, Intel Xeon)."]}